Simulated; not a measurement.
{"formula": "Sr2Ir3As4", "space_group": "Fmmm", "property": "Bader charges", "method": {"name": "r²SCAN, with Bader's analysis of the density", "program": "our DFT code", "known_error": "In our tests on over 100 crystals, our DFT code's and VASP's mean charges of an element differed by 0.01 e in the median, and by about 0.3 e at most, in perchlorates, where our DFT code's match a calculation with all the electrons."}, "notes": ["Sites are numbered by element in the order of the structure's list, and are given only where an element's atoms differ by 0.05 e or more.", "A Bader charge is not an oxidation state: in a salt it's usually smaller, and in an alloy it also counts how the atoms share the space.", "Our own script averages the atoms' charges, and gives any maximum of the density on a bond between two like atoms of a non-metal or metalloid to those atoms.", "Electrons between the atoms, as in an electride, count as an atom's unless the density has a maximum there.", "The values leave out spin–orbit coupling."], "values": {"mean_charges_e": {"Sr": 1.46, "Ir": -0.53, "As": -0.33}, "charges_of_unlike_sites_e": {"Ir1": -0.59, "Ir2": -0.5}, "mean_basin_volumes_Å3": {"Sr": 18.7, "Ir": 20.2, "As": 23.7}}, "structure": {"cell": {"a": 5.778, "b": 10.045, "c": 13.303}, "sites": [["Sr", "8i", 0, 0, 0.3626], ["Ir", "4a", 0, 0, 0], ["Ir", "8e", 0.25, 0.25, 0], ["As", "16m", 0, 0.1621, 0.138]], "relaxed_in": "r²SCAN", "starting_structure": "a calculated one from the Alexandria database"}, "ground_state": {"method": "r²SCAN", "program": "our DFT code", "energy_above_hull_meV_per_atom": 82, "magnetic_order": "none"}, "run_times": {"this_property": ["Our DFT code, r²SCAN single point with Bader charges (9 atoms, 480 k-points): 30 s on 4 vCPUs (AMD EPYC)."]}}